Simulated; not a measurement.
{"material": "amorphous Si₇₂Zr₂₁Al₇ oxynitride with 72% N", "nominal_atomic_percent": {"Al": 2.86, "N": 42.55, "O": 16.55, "Si": 29.45, "Zr": 8.59}, "how_its_cells_were_made": "The learned potential PET-MAD-S 1.6 cooled 6 melts of about 99 atoms (starting temperature 3600 to 4000 K) at 79 to 88 K/ps, with its pressure corrected to DFT's, to 45% of their starting temperature, and then to 300 K in a few ps. VASP, in r²SCAN+rVV10 without spin, then relaxed each glass's atoms and volume at 0 K. Springs kept the hot anions from pairing. So fast a quench leaves more disorder than a real glass has, and the composition may really crystallise or unmix.", "cell": "Number 6 of 6. One cell's values scatter about the glass's.", "atoms_in_the_cell": {"Al": 3, "N": 43, "O": 16, "Si": 29, "Zr": 9}, "structure": {"method": "A learned potential's quench, last relaxed in r²SCAN+rVV10 by our DFT code.", "cubic_cell_side_angstrom": 10.561, "positions_angstrom": {"Al": [[8.64, 10.1, 5.04], [7.75, 5.85, 1.03], [9.0, 4.24, 8.97]], "N": [[1.63, 2.91, 1.86], [8.61, 7.1, 10.52], [2.04, 9.17, 8.23], [5.52, 1.71, 7.39], [0.91, 5.38, 3.44], [7.49, 0.01, 1.35], [4.28, 5.06, 6.78], [4.0, 8.69, 10.15], [6.06, 4.53, 4.52], [7.06, 5.43, 6.98], [9.27, 2.12, 0.81], [9.18, 6.34, 2.35], [2.62, 3.02, 8.08], [4.77, 8.89, 7.91], [8.83, 5.68, 5.0], [2.32, 5.82, 8.63], [5.08, 6.34, 9.16], [4.52, 3.43, 2.26], [7.2, 2.73, 2.5], [3.46, 6.58, 1.04], [9.88, 5.74, 8.22], [1.57, 7.09, 5.61], [8.21, 2.75, 8.14], [6.47, 2.17, 10.28], [7.27, 8.26, 2.68], [4.77, 9.09, 2.14], [1.75, 4.34, 6.01], [0.59, 5.88, 0.34], [3.33, 4.25, 0.01], [9.65, 8.62, 4.37], [8.46, 0.92, 3.8], [8.28, 4.36, 0.14], [2.93, 0.65, 3.49], [0.31, 3.74, 9.44], [1.45, 9.83, 5.71], [10.11, 8.58, 1.61], [6.57, 8.67, 10.28], [0.51, 0.37, 2.21], [0.24, 2.18, 7.02], [3.57, 0.84, 9.05], [8.3, 3.07, 5.44], [4.2, 9.78, 5.49], [7.02, 9.33, 5.42]], "O": [[5.68, 0.55, 3.36], [2.86, 1.56, 6.11], [4.02, 0.86, 1.12], [10.01, 8.52, 6.98], [9.5, 3.75, 3.12], [0.99, 2.13, 4.4], [7.56, 7.98, 8.06], [6.42, 5.35, 1.99], [3.39, 5.34, 4.19], [8.91, 0.52, 6.54], [5.65, 3.9, 8.73], [2.15, 9.09, 1.13], [0.56, 1.0, 9.32], [1.59, 8.52, 3.46], [9.2, 9.59, 9.45], [4.94, 7.05, 5.2]], "Si": [[1.8, 5.6, 4.82], [4.73, 5.43, 5.16], [4.27, 0.21, 2.53], [6.54, 9.15, 1.36], [10.02, 6.99, 0.88], [5.96, 4.04, 2.82], [7.52, 4.67, 5.53], [7.16, 0.93, 2.71], [8.1, 8.35, 9.55], [9.01, 2.17, 6.75], [2.74, 4.63, 7.42], [2.83, 0.14, 5.11], [6.55, 2.53, 8.58], [1.43, 2.66, 5.86], [1.52, 1.57, 2.88], [0.7, 5.48, 9.22], [5.63, 5.29, 7.89], [5.31, 8.04, 9.32], [0.76, 8.46, 4.88], [0.99, 9.32, 2.2], [7.74, 2.83, 0.65], [8.95, 8.04, 2.9], [3.57, 5.83, 10.03], [0.99, 2.44, 8.62], [3.54, 8.25, 1.11], [3.79, 1.8, 7.72], [9.8, 5.34, 3.64], [3.45, 9.75, 9.0], [8.52, 2.6, 3.8]], "Zr": [[0.29, 10.1, 7.71], [5.73, 8.55, 4.15], [5.84, 10.2, 6.78], [8.87, 6.85, 6.87], [10.55, 3.75, 1.04], [9.62, 0.21, 0.61], [2.89, 4.7, 2.02], [3.01, 8.27, 6.67], [4.43, 2.58, 0.25]]}}, "density": {"method": "The volume that VASP's r²SCAN+rVV10 gave after the learned potential's quench.", "known_error": "It was 4% from the measured density (root mean square) in 45 oxide glasses and dense films.", "g_per_cm3": 3.63}, "thermal_conductivity": {"method": "Calculated by the harmonic theory of Allen and Feldman, in r²SCAN+rVV10 without spin, by our plane-wave PAW DFT code. That relaxed the cell's atoms again at its volume, to 0.003 eV/Å, and found its force constants by perturbation theory, at 500 eV and Γ. They were interpolated to 4×4×4 wavevectors, with the long-ranged forces of the Born charges. A mode's diffusivity sums its couplings to the others by the heat flux, and we gave that sum's delta function a Gaussian's standard deviation of 1.6 meV, which is four spacings of the lower half of the modes. The modes have Bose–Einstein statistics, and the structure is frozen at every temperature. Anharmonicity, the long free paths of sound waves, any electrons' heat and a film's interfaces are left out.", "known_error": "It usually reads low, and it failed its check on films. For about 55 bulk oxide glasses at room temperature, it gave a median 0.8 of the measured value, and 0.65 to 1.1 for eight in ten. About a quarter of those were measured as diffusivities, which we multiplied by our own heat capacities. For 19 oxide and nitride films the median was 0.8 too, but that range was 0.5 to 1.6, and it predicted the changes between one laboratory's films no better than assuming none. In–Zn and In–Ga–Zn oxides read 0.45 to 0.75, and no oxide of Hf or Zr could be checked. Other temperatures are nearly unchecked, and the cold values can be much lower still, as Si₃N₄'s was at 100 K.", "at_300_k_w_per_m_k": 1.03, "along_x_y_and_z_at_300_k_w_per_m_k": [1.02, 1.05, 1.02], "by_temperature_w_per_m_k": {"100 K": 0.408, "150 K": 0.632, "200 K": 0.803, "250 K": 0.933, "300 K": 1.03, "400 K": 1.17, "500 K": 1.25, "600 K": 1.3}}, "dielectric_response": {"method": "Perturbation theory in r²SCAN+rVV10 by our DFT code, on a shifted 2×2×2 mesh, with the ions' part from the harmonic modes at Γ. One soft mode can dominate that part in a cell.", "known_error": "These weren't themselves checked against measurements. In 356 oxide cells both constants were a median 2% above those of a method in VASP, whose static constant erred by about 25% against measured oxides. That one was 1.6 to 1.8 times too high for five of nine films with much La or Zr, and only 0.4 to 0.6 of the four highest measured constants, those of Nb₂O₅, SrTa₂O₆, LaLuO₃ and a bismuth borate.", "electronic_dielectric_constant": 4.39, "static_dielectric_constant": 12.0, "mean_born_charges_e": {"Al": 2.84, "N": -2.59, "O": -2.24, "Si": 3.34, "Zr": 4.62}}, "run_times": ["r²SCAN+rVV10 relaxation, perturbation theory with a field and Allen–Feldman sums in our DFT code (100 atoms): 395 s on 16 vCPUs (AMD EPYC)."]}